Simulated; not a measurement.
{"formula": "CsCoO2", "space_group": "Cmce", "property": "relaxed structure and formation energy", "method": {"name": "r²SCAN+U (U = 2.3 eV on Co)", "program": "dft", "known_error": "On oxides and halides with a U in our tests, it missed measured formation enthalpies by 0.03 eV per atom and volumes by 1% on average. Its competing phases and elements may have used one too. Put on one zero, their energies agreed within 0.13 meV per atom in nine of ten, but about one magnetic run in fifty ended in another state."}, "notes": ["A learned potential took the relaxation's first steps, and DFT finished it. No distortion of lower symmetry was looked for, except any that an order of spins or orbitals brings, so the crystal may be unstable against one.", "The hull is built from a list of measured and predicted phases of these elements, in the same method. Most of those were relaxed by a learned potential and then loosely by DFT, which in a few left the potential's cell as it was.", "The energies of the metals with a U, and of O₂, F₂ and Cl₂, each have a shift that is fitted to measured formation enthalpies.", "A label such as O1 counts that element's sites, in the structure's order.", "The formation energy is relative to bcc Cs, Co's fitted energy and O₂'s fitted energy.", "In our tests on oxides, the gap in r²SCAN with a U missed measured ones by 0.5 eV on average, and was about as often too wide as too narrow.", "r²SCAN+U can choose the wrong magnetic order, or give one to a crystal that really has none."], "caution": "Some of these results are doubtful; see the notes after them.", "values": {"formation_energy_eV_per_atom": -1.405, "energy_above_hull_meV_per_atom": 0, "band_gap_eV": 1.77, "gap_is_direct": false, "least_direct_gap_eV": 1.83, "density_g_per_cm3": 4.8, "volume_Å3_per_atom": 19.34, "magnetic_order": "antiferromagnetic", "kind_of_order_is_decided_in_this_method": true, "net_moment_μB_per_formula_unit": 0.0, "dimensions_of_bonding": 3, "is_polar": false, "nearest_neighbours_Å": {"Co–O": 1.8, "Cs–O": 3.07}, "neighbours": {"Cs": "10 O (6 at 3.07 to 3.23 and 4 at 3.69 to 3.73 Å) and 2 Co at 3.47 and 3.57 Å", "Co": "4 O (2 at 1.80, 1 at 1.90 and 1 at 1.91 Å) [CoO₄ tetrahedron, angles 89 to 116°]", "O1": "2 Co at 1.80 Å (152° apart) and 6 Cs (2 at 3.23, 2 at 3.69 and 2 at 3.73 Å)", "O2": "2 Co at 1.90 and 1.91 Å (91° apart) and 4 Cs (1 at 3.07, 1 at 3.13 and 2 at 3.16 Å)"}, "shortest_distances_of_other_pairs_Å": {"Co–Co": 2.72, "Cs–Cs": 3.91}, "lowest_mixture_of_other_formulas": [{"formula": "Cs6Co2O7", "space_group": "P2_1/c", "share_of_atoms": 0.375, "formation_energy_eV_per_atom": -1.422, "structure_is_from": "the Materials Project"}, {"formula": "Co3O4", "space_group": "Fd-3m", "share_of_atoms": 0.35, "formation_energy_eV_per_atom": -1.309, "structure_is_from": "the Materials Project"}, {"formula": "Cs4Co2O5", "space_group": "C2/c", "share_of_atoms": 0.275, "formation_energy_eV_per_atom": -1.417, "structure_is_by_analogy": true}], "energy_above_that_mixture_meV_per_atom": -23}, "structure": {"cell": {"a": 6.128, "b": 12.189, "c": 8.286}, "sites": [["Cs", "8f", 0, 0.1635, 0.073], ["Co", "8f", 0, 0.0485, 0.6481], ["O", "8e", 0.25, 0.4156, 0.25], ["O", "8f", 0, 0.099, 0.4306]], "relaxed_in": "r²SCAN+U (U = 2.3 eV on Co)", "before_relaxation": {"source": "a calculated one from the Materials Project", "space_group": "Cmce", "cell": {"a": 6.055, "b": 12.324, "c": 8.199}, "sites": [["Cs", "8f", 0, 0.164, 0.0671], ["Co", "8f", 0, 0.0445, 0.6392], ["O", "8e", 0.25, 0.4146, 0.25], ["O", "8f", 0, 0.1016, 0.4245]]}}, "measured": ["The measured magnetic order is antiferromagnetic, with ferromagnetic Co–Co dimers antiparallel to their neighbours, at 300 K, by neutron powder diffraction (Ali et al., arXiv:1410.3686, 2014).", "The measured Néel temperature is 423.7 K, by muon-spin relaxation (Ali et al., Physical Review B, 2015).", "A real order can be non-collinear, or repeat over a longer distance than any of the few arrangements that are calculated."], "notes_on_the_results": {"notes": ["In a separate calculation of its elastic constants at 0 K, a strain lowered the structure's energy, so it came out mechanically unstable. These values are for it undistorted.", "Another structure of this formula, one from the Materials Project in space group C2/c, is level with the crystal, and has nearly the same volume.", "The relaxed crystal is itself among the listed phases, one from the Materials Project, and the Materials Project or the COD lists a sample in its space group.", "Occupations of the d shells' natural orbitals, out of 1 for each spin, with U = 2.3 eV on Co: Co, majority 0.99 × 4, 0.98 and minority 0.98, 0.38, 0.27, 0.25, 0.21.", "The electrons with a U may settle in several states, and this is the lowest that a search found in this cell.", "The band gap is indirect, from the zone-boundary point k = (0.5, 0.5, 0.5) to a point near k = (0.14, 0.95, 0.5). The least direct gap lies at a point near k = (0.58, 0.02, 0.5). Here k is in the reciprocal axes of the conventional cell."]}, "run_times": {"relaxation_and_ground_state": ["r²SCAN+U single point, 8 runs (16 atoms): from 13 s (20 k-points, spin-polarised, light settings) to 32 s (36 k-points, spin-polarised) on 4 vCPUs (AMD EPYC), summing to 3.0 min.", "r²SCAN+U single point, 28 runs (spin-polarised): from 9 s (16 atoms, 72 k-points, light settings) to 46 s (16 atoms, 90 k-points, light settings) on 16 vCPUs, summing to 9.1 min.", "r²SCAN+U search for the lowest filling of the orbitals, 3 runs (16 atoms, 12 k-points, spin-polarised, light settings): 25 s to 5.8 min each on 4 vCPUs (AMD EPYC), summing to 7.8 min.", "r²SCAN+U relaxation, 6 runs (16 atoms, spin-polarised): from 20 s (72 k-points, 4 steps) to 36 s (144 k-points, 2 steps) on 16 vCPUs (AMD EPYC), summing to 3.1 min.", "r²SCAN+U single point with band energies, 3 runs (16 atoms, 144 k-points, spin-polarised): from 30 s (bands at 54 k-points) to 65 s (bands at 141 k-points) on 16 vCPUs (AMD EPYC), summing to 2.2 min.", "Together these used 4.6 vCPU-hours."]}}